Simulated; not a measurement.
{"formula": "Cu3Sn", "space_group": "Cmcm", "property": "a calculation that gave no result", "of": {"calculation": "a search for hops corrected by DFT", "settings": {"ion": "Cu", "by": "interstitial", "directions": 3}}, "method": {"name": "a search for hops corrected by DFT, for the crystal as relaxed in r²SCAN", "program": "UPET 0.3.1, and the DFT code"}, "notes": ["The remaining notes are on the crystal's structure and ground state.", "r²SCAN puts grey tin, the reference for Sn, about 0.1 eV per atom too far below white tin, the metal (against the real difference in Mehl et al., arXiv:2010.07168). So a metal's formation energy can be about 0.1 eV too high for each Sn atom, as our fit to measured intermetallics also finds, with a wide scatter. That changes its energy above the hull only where elemental Sn is a competing phase."], "structure": {"cell": {"a": 5.482, "b": 47.904, "c": 4.274}, "sites": [["Cu", "4c", 0, 0.0302, 0.25], ["Cu", "4c", 0, 0.1293, 0.25], ["Cu", "4c", 0, 0.2296, 0.25], ["Cu", "4c", 0, 0.3298, 0.25], ["Cu", "4c", 0, 0.4305, 0.25], ["Cu", "8g", 0.2368, 0.9844, 0.25], ["Cu", "8g", 0.244, 0.5843, 0.25], ["Cu", "8g", 0.2459, 0.6845, 0.25], ["Cu", "8g", 0.2465, 0.7845, 0.25], ["Cu", "8g", 0.2484, 0.8845, 0.25], ["Sn", "4c", 0, 0.534, 0.25], ["Sn", "4c", 0, 0.6344, 0.25], ["Sn", "4c", 0, 0.7344, 0.25], ["Sn", "4c", 0, 0.8343, 0.25], ["Sn", "4c", 0, 0.9336, 0.25]], "relaxed_in": "r²SCAN", "starting_structure": "a measured one from the Crystallography Open Database"}, "ground_state": {"method": "r²SCAN", "program": "dft", "energy_above_hull_meV_per_atom": 31, "magnetic_order": "none"}, "notes_on_the_results": {"notes": ["No barrier is given for interstitial Cu in all three directions, since one candidate hop's saddle wasn't reached or wasn't sought, and the learned potential's rough energy halfway along it leaves open that this hop gives a lower path. The search ran in the learned potential PET-MAD, in a supercell of 160 atoms that repeats every 10.2 Å, with the crystal's lattice held. The interstitial is neutral, since the crystal is a metal. As the potential relaxes it, without DFT, the interstitial can rest in several forms. Form A is spread out, with 3 Cu atoms off their sites in place of 2, whose sites span 2.55 Å. Form B, which is 0.04 eV higher, is a pair of Cu atoms 2.25 Å apart that share one Cu5 site. Form C, which is 0.17 eV higher, is spread out, with 3 Cu atoms off their sites in place of 2, whose sites span 2.57 Å. Form D, which is 0.17 eV higher, is a pair of Cu atoms 2.20 Å apart that share one Cu3 site. Form E, which is 0.18 eV higher, is spread out, with 3 Cu atoms off their sites in place of 2, whose sites span 2.58 Å. Form F, which is 0.21 eV higher, is a pair of Cu atoms 2.19 Å apart that share one Cu2 site. Form G, which is 0.17 eV higher, is a pair of Cu atoms 2.19 Å apart that share one Cu3 site. Form H is 0.30 eV higher. In r²SCAN, with the potential's correction for the cell's size, form A is the lowest, and form B is 0.02 eV higher. Energies are counted from the interstitial's lowest form, and the potential's values, with the same correction for the cell's size, are in brackets. Those, and the lengths of the hops, come from structures that the potential relaxed and DFT didn't. The interstitial's hops calculated in r²SCAN are one from form E to form G, in which 5 atoms move together, by 2.10, 1.93, 1.09, 0.94 and 0.85 Å, with its saddle at 0.23 eV (0.33); one from form G to form G, in which 4 atoms move together, by 2.25, 2.12, 1.10 and 1.09 Å, at 0.25 eV (0.39); one from form B to form E, in which 5 atoms move together, by 2.02, 1.61, 1.29, 1.18 and 0.85 Å, at 0.34 eV (0.38); one from form A to form A, in which 5 atoms move together, by 2.30, 1.07, 1.07, 0.80 and 0.80 Å, at 0.36 eV (0.35); one from form A to form F, in which 5 atoms move together, by 2.16, 1.57, 1.43, 1.11 and 1.07 Å, at 0.39 eV (0.41). The potential's own energies, on structures that it relaxed and DFT didn't, give 0.41 eV. Taken as they stand, DFT's give a path in all three directions at 0.39 eV, which includes −0.03 eV for the cell's size, from structures that the potential relaxed and DFT didn't. That figure fails a check, so it may be far off, and doesn't count as a value. The path also needs 3 other kinds of hop, with lower saddles, which only the potential calculated. The potential's own figures are also in doubt, since the search failed to reach the saddle of a hop that may decide the barrier. Within one search, any second potential only recalculates the energies, with no atom moved, and its figures aren't given here.", "In hindsight, the atoms don't move in step in the hop whose moves are 2.25, 2.12, 1.10 and 1.09 Å, though they're said to move together. At the top of its path, at least one of them has under a third of the fastest one's pace, for the length of its move."]}, "run_times": {"this_calculation": ["The learned potential PET-MAD, relaxations and nudged elastic bands for an interstitial's hops (161 atoms, at least 29 paths, minima and saddles relaxed again with 321 atoms): 83 min on 16 vCPUs (Intel Xeon).", "The learned potential PET-MAD, finite-difference Hessian to precondition DFT's steps, 7 runs (161 atoms): 8.0 to 8.6 min each on 4 vCPUs (AMD EPYC), summing to 58 min.", "r²SCAN single point, 14 runs (161 atoms, 32 k-points): 7.9 to 17 min each on 16 vCPUs (AMD EPYC), summing to 2.4 h.", "Together these used 65 vCPU-hours."]}}